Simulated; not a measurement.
{"formula": "C10H4N4S4", "space_group": "P2_1/c", "property": "effective masses", "method": {"name": "r²SCAN+rVV10 without spin–orbit coupling or phonons, as the bare bands' conductivity masses, averaged over each edge's carriers at 300 K", "program": "The DFT code and BoltzTraP2 26.3.1", "known_error": "We have no test on crystals of molecules or on bands as narrow as its electrons', whose masses depend strongly on the functional, and whose real carriers often hop as small polarons."}, "notes": ["A carrier's mass is the harmonic mean over directions.", "The distance to the next band is the least at one k-point, among the states within 0.1 eV of the edge.", "Values are capped at 50 mₑ. A heavier mass is only rough, and the interpolation's noise can make it far too light.", "Coordinates of k are in the reciprocal axes of the conventional cell."], "caution": "The crystal's structure or ground state is in some doubt; see the notes after the results.", "structure": {"cell": {"a": 5.801, "b": 5.751, "c": 17.091, "beta": 101.99}, "sites": [["C", "4e", 0.0775, 0.1693, 0.3136], ["C", "4e", 0.292, 0.2058, 0.2936], ["C", "4e", 0.2982, 0.4976, 0.3774], ["C", "4e", 0.382, 0.6979, 0.4249], ["C", "4e", 0.3905, 0.5211, 0.0096], ["H", "4e", 0.049, 0.5331, 0.2067], ["H", "4e", 0.3656, 0.0989, 0.2526], ["N", "4e", 0.2634, 0.7003, 0.9733], ["N", "4e", 0.4153, 0.1082, 0.8295], ["S", "4e", 0.0277, 0.1262, 0.8804], ["S", "4e", 0.3419, 0.1825, 0.5783]], "relaxed_in": "r²SCAN+rVV10", "starting_structure": "a measured one from the Crystallography Open Database"}, "values": {"electron_mass_mₑ": 5.0, "electron_masses_by_direction_mₑ": {"at 21° from [101]": 2.9, "along b": 5.9, "at 29° from a": 11}, "electron_density_of_states_mass_mₑ": 4.9, "effective_density_of_conduction_states_at_300_K_per_cm3": 2.7e+20, "conduction_bottom_at": "zone-boundary point k = (0.5, 0, 0)", "distance_to_the_next_conduction_band_eV": 0.0, "hole_mass_mₑ": 1.2, "hole_masses_by_direction_mₑ": {"along b": 0.72, "at 17° from [101]": 0.91, "at 25° from a": "over 50"}, "hole_density_of_states_mass_mₑ": 2.5, "effective_density_of_valence_states_at_300_K_per_cm3": 9.8e+19, "valence_top_at": "zone-boundary point k = (0.5, 0, 0)", "distance_to_the_next_valence_band_eV": 0.06}, "ground_state": {"method": "r²SCAN+rVV10", "program": "dft", "energy_above_hull_meV_per_atom": 258, "magnetic_order": "none"}, "notes_on_the_results": {"notes": ["Holes, whose edge lies at the zone-boundary point k = (0.5, 0, 0): 0.72 mₑ along b, 0.91 at 17° from [101] and 51 at 25° from a, with a harmonic mean of 1.20. Their density-of-states mass, with all bands and valleys, is 2.47 mₑ. At the edge's own wavevector, the next band lies 0.30 eV lower. Among the states within 0.1 eV of the edge, that vertical distance falls to about 0.06 eV.", "The remaining notes are on the crystal's structure and ground state.", "In our tests on crystals of molecules, so narrow a gap in r²SCAN+rVV10 was typically 25 to 40% narrower than HSE06's, which may itself be too narrow."]}, "run_times": {"this_property": ["r²SCAN+rVV10 single point with band energies, 6 runs (44 atoms, 18 k-points): from 8 s (bands at 33 k-points) to 85 s (bands at 255 k-points) on 16 vCPUs, summing to 4.8 min.", "BoltzTraP2, band interpolation and Boltzmann transport (44 atoms, 4 bands, 550 irreducible k-points): 14 s on 4 vCPUs (AMD EPYC).", "Together these used 78 vCPU-minutes."]}}